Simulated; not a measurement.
{"reaction": "[WO₂(C₂O₄)(OH)(H₂O)]⁻ + C₂H₂O₄ ⇌ [WO₂(C₂HO₄)(C₂O₄)(H₂O)]⁻ + H₂O", "what": "Exchange of hydroxide, oxide or water for C₂H₂O₄, to give W(VI) with 2 × oxalate, at a net charge of −1", "ligand": {"name": "oxalate", "as_a_neutral_molecule": "C₂H₂O₄", "SMILES_without_its_movable_protons,_and_with_its_donors_numbered": "[O-:1]C(=[O:2])C([O-:3])=[O:4]"}, "about": "An equilibrium in water at 25 °C and infinite dilution, of the sort that decides what wet etches, cleans and polishes dissolve and keep in solution. A complex here has one central atom, and is given in its lowest form found, with whatever number of bound waters that has. Ions and ligands are crossed to fill series, so many of these species would really precipitate, polymerise or react further, or form too slowly to be seen, and none of that is considered.", "series": ["Exchange of hydroxide, oxide or water for C₂H₂O₄, to give M(VI) with 2 × oxalate, at a net charge of −1", "Exchange of hydroxide, oxide or water for L, with a charge of 0, to give W(VI) with 2 × L, at a net charge of −1", "Exchange of hydroxide, oxide or water for C₂H₂O₄, to give W(VI) with n × oxalate, at a net charge of −1", "Exchange of hydroxide, oxide or water for C₂H₂O₄, to give W(VI) with 2 × oxalate, at a net charge of q"], "method": {"solvent": "There are two models of the water, both inside a continuum. The fuller one gives each solute 12 explicit outer waters, beyond any that are bound to its centre. The other has no outer waters. The continuum has no hydrogen bonds, and hydrates small or highly charged ions too weakly, so without outer waters a reaction that neutralises charge is often too favourable by many powers of ten.", "structures": "The learned potential OrbMol-v2, with a cheap continuum and corrections from DFT, searched the number of bound waters, the donors, the protons' places, the shape and the conformation. The lowest forms were then relaxed in B3LYP-D4 by PySCF, in C-PCM water with SMD's radii, with def2-SVP on H to F, def2-TZVP on heavier atoms (less the main groups' f functions), and diffuse functions on N, chalcogens and halogens. They were ranked by their free energy in ωB97M-V, the main method, less 8 kJ/mol for each bound water, which is our estimate of its gain from outer waters. The lowest was given outer waters, as were any close second and any likely form with one or two more bound waters, which may last only among outer ones. The lowest of those was then taken, by that method and the potential's vibrations, or by DFT's own where those were in doubt. It's used in every method. The model with no outer waters uses the form from which that cluster was begun, which needn't be its own lowest. Except under its clusters, a species is described below as it is with no outer waters.", "outer_waters": "The learned potential searched about 250 arrangements of the outer waters on that form, and B3LYP-D4 relaxed the whole of the likeliest cluster in which the solute keeps its protons and ligands. Its vibrations are from one-sided differences of DFT's forces, less the potential's estimate of their anharmonic error. A solute X has the chemical potential of X(H₂O)₁₂, less that of (H₂O)₁₂ at a twelfth of the liquid's concentration. One minimum so stands for the liquid's many arrangements. Bound waters may come off as it relaxes, which leaves more than 12 outer ones, and those further ones are subtracted at water's own chemical potential. The solute's conformation isn't searched again among the waters, so it may keep an inner hydrogen bond that they would really open. A free ligand, or an ion with only water's ligands, usually has the mean of two or three independent searches. Any CCSD(T) value with outer waters is ωB97M-V's, plus what CCSD(T) changes in the reaction without them, in which each proton is for this counted as H₃O⁺ less H₂O. There is none if a species has another form among the waters.", "free_energies": "All methods share the terms for nuclear motion: a rigid rotor with B3LYP-D4's unscaled harmonic vibrations, from differences of its forces, with Grimme's free-rotor entropy for modes under about 100 cm⁻¹. Small imaginary wavenumbers, which waters' nearly free turns often give, count as real. The terms include the spin's multiplicity and the symmetry number, which for a complex and its clusters is that of its donors on the nearest ideal polyhedron, halved if it's chiral and its ligand isn't. A linear complex has the whole molecule's, if that is larger. Other forms, conformers and orbital degeneracy aren't counted. Solutes are at 1 mol/L, and water is the pure liquid.", "stand_ins": "So it searched again, with a closed-shell element standing in for the centre, for the forms and outer waters of [WO₂(C₂O₄)(OH)(H₂O)]⁻, and for the forms and outer waters of [WO₂(C₂HO₄)(C₂O₄)(H₂O)]⁻. DFT relaxed both results with the real element, and the second was taken if it was clearly lower or a new form.", "energies": "Final energies are single points by PySCF, in the def2-TZVPD basis with density fitting, in SMD's continuum of water at 25 °C, with SMD18's radii for Br and I and at least 2 Å for each metal. Elements past Kr have def2's scalar-relativistic core potentials, and there is no other relativity, no spin–orbit coupling and no counterpoise correction. The second continuum is C-PCM, with 1.2 times the van der Waals radii (1.32 Å for H, and at least 2.4 Å for metals) and no surface tensions. The values in a vacuum are on the same structures. There most ions with two or more negative charges don't bind their last electrons, which only the basis holds in. CCSD(T) is a composite estimate of its basis limit in a vacuum, with ωB97M-V's solvation energy added: Hartree–Fock in quadruple zeta, MP2's correlation extrapolated from triple and quadruple zeta (both by PySCF), and Psi4's DLPNO-CCSD(T) less its local MP2 in triple zeta, with its normal cut-offs, but for a tight one on pairs and looser ones on triples. The bases are jun-cc-pV(n+d)Z for H, B to F and Al to Cl, cc-pwCVnZ for the d block, and aug-cc-pwCVnZ less its highest diffuse shell for the heavier p block, with core potentials from Cu on. The d block's outer cores and the heavier p block's d shells are correlated, and other cores are frozen. On 14 small reactions of ours, the local approximation was 0.014 eV (0.6% of their mean size) from canonical CCSD(T) on average, and at most 0.04 eV (3%), and bound every complex a little too weakly. The local approximation can err more for a metal's oxo ions than for other species. On seven such reactions it was within 0.04 eV of canonical CCSD(T) for four, and off by 1.0, 2.2 and 2.3 powers of ten for the rest, the last being for HMnO₄'s pKa with no outer waters, which it puts at −2.0 against the canonical −4.3 (about 50% off).", "water": "With outer waters, a water molecule's chemical potential is the step from (H₂O)₁₂ to (H₂O)₁₃, by the means of about 16 searches of each. Without them, it's that of one molecule in the continuum, at 55.34 mol/L.", "properties": "Charges, spins and Wiberg's bond orders are of ωB97M-V's orbitals in SMD, in intrinsic atomic orbitals that are built on the free atoms' Hartree–Fock orbitals. The frontier levels are that calculation's too, where the lowest empty one is often a diffuse state, and the dipole is about the centre of mass.", "tests": "Of 464 species that were searched again with twice the starts, 13 came out over 14 kJ/mol lower with outer waters, which is 2.5 powers of ten in a constant, and 13 as much higher. The largest fall was 25 kJ/mol. Of 925 searches of outer waters on ions that had several, 1 ended over 25 kJ/mol above their middle one, or the lower of two. Such a stray is left out, but wouldn't be noticed in a complex with a ligand, which nearly always has only one. In 189 reactions with no outer waters, ωB97M-V/def2-QZVPPD was 2.9 kJ/mol from the main method on average (4.2% of their free energies' mean size). In 189 reactions with no outer waters, ωB97M-V by Psi4 was 0.9 kJ/mol from the main method on average (1.3% of their free energies' mean size).", "runs": "The runs below include those on rival forms, whose warnings needn't apply to the forms that are used."}, "doubts": ["Some of these results are doubtful; see the notes after them."], "results": [{"model": "with 12 outer waters", "equation": "[WO₂(C₂O₄)(OH)(H₂O)]⁻ + C₂H₂O₄ ⇌ [WO₂(C₂HO₄)(C₂O₄)(H₂O)]⁻ + H₂O", "known_error": "We found too few measured constants of this sort to check it. As a rough guide, this is the check of our binding constants. Against 553 binding constants that were measured, or follow from measured constants, ωB97M-V's values with 12 outer waters were 2.5 powers of ten off on average (50% of their mean size), with a mean error of +1.8.", "scatter": "Independent searches of one solute's outer waters scatter by about 6 kJ/mol, which here is a standard deviation of about 1.5 in the value.", "log₁₀ K of exchange": {"ωB97M-V": -6.4, "PBE0-D3(BJ)": -8.1, "r²SCAN-D4": -8.4, "CCSD(T)": -5.4}, "agreement": "The 4 methods agree in sign, and span 3.0, or 47% of ωB97M-V's value. They share the structures and the model of the water, whose errors aren't in that spread."}, {"model": "with no outer waters", "equation": "[WO₂(C₂O₄)(OH)(H₂O)]⁻ + C₂H₂O₄ ⇌ [WO₂(C₂HO₄)(C₂O₄)(H₂O)]⁻ + H₂O", "known_error": "We found too few measured constants of this sort to check it. As a rough guide, this is the check of our binding constants. Against 553 binding constants that were measured, or follow from measured constants, ωB97M-V's values with no outer waters were 9.3 powers of ten off on average (185% of their mean size), with a mean error of +9.3.", "log₁₀ K of exchange": {"ωB97M-V": -2.5, "PBE0-D3(BJ)": -2.3, "r²SCAN-D4": -2.3, "LC-ωPBE-D3(BJ)": -2.4, "CCSD(T)": -1.5}, "agreement": "The 5 methods agree in sign, and span 1.0, or 40% of ωB97M-V's value. They share the structures and the model of the water, whose errors aren't in that spread.", "in_another_continuum": {"ωB97M-V in C-PCM": -1.9}}], "free_energy's_parts_kJ_per_mol": {"ωB97M-V energy in a vacuum": -60.7, "ωB97M-V SMD solvation": 50.9, "B3LYP-D4 nuclear motion, with spin and symmetry": 23.8, "total with no outer waters": 14.0, "ωB97M-V change to the model with outer waters": 22.3, "total with 12 outer waters": 36.3}, "species": [{"species": "[WO₂(C₂O₄)(OH)(H₂O)]⁻", "spin": "singlet", "coordination_number": 6, "shape": "distorted octahedral", "opposite_each_other": ["H₂O and O", "O and carboxyl O of C₂O₄", "OH and carboxyl O of C₂O₄"], "bonds_to_the_centre": [{"donor": "carboxyl O of C₂O₄", "B3LYP-D4_lengths_Å": [2.07, 2.16], "ωB97M-V_bond_orders": [0.48, 0.35]}, {"donor": "O", "B3LYP-D4_lengths_Å": [1.732, 1.74], "ωB97M-V_bond_orders": [1.69, 1.65]}, {"donor": "OH", "B3LYP-D4_lengths_Å": [1.915], "ωB97M-V_bond_orders": [0.82]}, {"donor": "H₂O", "B3LYP-D4_lengths_Å": [2.394], "ωB97M-V_bond_orders": [0.18]}], "ωB97M-V_charges_e": {"W": 2.06, "C₂O₄": -1.36, "O, on average": -0.71, "H₂O": 0.13, "OH": -0.39}, "most_positive_proton": {"on": "O", "ωB97M-V_charge_e": 0.435, "B3LYP-D4_bond_length_Å": 0.971}, "ωB97M-V_levels_eV": {"highest filled": -10.211, "lowest empty": 0.418}, "ωB97M-V_dipole_D": 10.99, "ωB97M-V_SMD_solvation_energy_kJ_per_mol": -290.1, "CCSD_T1_diagnostic": 0.021, "B3LYP-D4_zero_point_energy_kJ_per_mol": 184.4, "symmetry_number": 0.5, "searched": {"relaxations by the learned potential": 1320, "constitutions ranked by DFT": 131, "forms that DFT began to relax": 25}, "other_forms": [{"form": "[WO₂(C₂O₄)(OH)]⁻", "spin": "singlet", "shape": "trigonal bipyramidal", "donors": {"carboxyl O of C₂O₄": 2, "O": 2, "OH": 1}, "free_energy_above_it_with_no_outer_waters_kJ_per_mol": {"ωB97M-V": 8.9, "PBE0-D3(BJ)": 2.3, "r²SCAN-D4": 8.7, "LC-ωPBE-D3(BJ)": 6.0}}], "its_clusters_with_outer_waters": [{"hydrogen_bonds_given_to_the_outer_waters": 3, "hydrogen_bonds_taken_from_them": 7, "ωB97M-V_charge_on_them_e": -0.05, "B3LYP-D4_bonds_to_the_centre_Å": {"carboxyl O of C₂O₄": [2.055, 2.15], "O": [1.749, 1.761], "OH": [1.885], "H₂O": [2.288]}, "ωB97M-V_chemical_potential_less_that_with_no_outer_waters_kJ_per_mol": -10.4}]}, {"species": "C₂H₂O₄", "spin": "singlet", "the_ligands'_movable_protons_are_on": {"carboxyl O": 2}, "most_positive_proton": {"on": "O", "ωB97M-V_charge_e": 0.444, "B3LYP-D4_bond_length_Å": 0.978}, "ωB97M-V_most_negative_donor's_charge_e": -0.55, "ωB97M-V_levels_eV": {"highest filled": -10.83, "lowest empty": 0.26}, "ωB97M-V_dipole_D": 4.28, "ωB97M-V_SMD_solvation_energy_kJ_per_mol": -45.9, "CCSD_T1_diagnostic": 0.0162, "B3LYP-D4_zero_point_energy_kJ_per_mol": 126.8, "symmetry_number": 1, "searched": {"relaxations by the learned potential": 176, "constitutions ranked by DFT": 1, "forms that DFT began to relax": 4}, "its_clusters_with_outer_waters": [{"hydrogen_bonds_given_to_the_outer_waters": 2, "hydrogen_bonds_taken_from_them": 3, "ωB97M-V_charge_on_them_e": 0.19, "ωB97M-V_chemical_potential_less_that_with_no_outer_waters_kJ_per_mol": -1.9}, {"hydrogen_bonds_given_to_the_outer_waters": 2, "hydrogen_bonds_taken_from_them": 2, "ωB97M-V_charge_on_them_e": 0.16, "ωB97M-V_chemical_potential_less_that_with_no_outer_waters_kJ_per_mol": -6.9}, {"hydrogen_bonds_given_to_the_outer_waters": 2, "hydrogen_bonds_taken_from_them": 4, "ωB97M-V_charge_on_them_e": 0.23, "ωB97M-V_chemical_potential_less_that_with_no_outer_waters_kJ_per_mol": -8.8}]}, {"species": "[WO₂(C₂HO₄)(C₂O₄)(H₂O)]⁻", "spin": "singlet", "coordination_number": 6, "shape": "distorted octahedral", "opposite_each_other": ["H₂O and O", "O and carboxyl O of C₂O₄", "carboxyl O of C₂HO₄ and carboxyl O of C₂O₄"], "bonds_to_the_centre": [{"donor": "carboxyl O of C₂HO₄", "B3LYP-D4_lengths_Å": [2.017], "ωB97M-V_bond_orders": [0.54]}, {"donor": "carboxyl O of C₂O₄", "B3LYP-D4_lengths_Å": [2.018, 2.138], "ωB97M-V_bond_orders": [0.57, 0.37]}, {"donor": "O", "B3LYP-D4_lengths_Å": [1.725, 1.734], "ωB97M-V_bond_orders": [1.74, 1.7]}, {"donor": "H₂O", "B3LYP-D4_lengths_Å": [2.34], "ωB97M-V_bond_orders": [0.21]}], "ωB97M-V_charges_e": {"W": 2.06, "C₂HO₄": -0.55, "C₂O₄": -1.28, "O, on average": -0.67, "H₂O": 0.1}, "the_ligands'_movable_protons_are_on": {"carboxyl O": 1}, "most_positive_proton": {"on": "O", "ωB97M-V_charge_e": 0.439, "B3LYP-D4_bond_length_Å": 0.98}, "ωB97M-V_levels_eV": {"highest filled": -10.355, "lowest empty": -0.151}, "ωB97M-V_dipole_D": 11.2, "ωB97M-V_SMD_solvation_energy_kJ_per_mol": -254.3, "CCSD_T1_diagnostic": 0.0203, "B3LYP-D4_zero_point_energy_kJ_per_mol": 252.9, "symmetry_number": 0.5, "searched": {"relaxations by the learned potential": 616, "constitutions ranked by DFT": 64, "forms that DFT began to relax": 18}, "other_forms": [{"form": "[WO₂(C₂HO₄)(C₂O₄)]⁻", "spin": "singlet", "shape": "octahedral", "donors": {"carboxyl O of C₂HO₄": 2, "carboxyl O of C₂O₄": 2, "O": 2}, "the_ligands'_movable_protons_are_on": {"carboxyl O": 1}, "free_energy_above_it_with_no_outer_waters_kJ_per_mol": {"ωB97M-V": -12.8, "PBE0-D3(BJ)": -12.8, "r²SCAN-D4": -10.8, "LC-ωPBE-D3(BJ)": -14.6}}, {"form": "[WO(C₂O₄)₂(OH)]⁻", "spin": "singlet", "shape": "octahedral", "donors": {"carboxyl O of C₂O₄": 4, "OH": 1, "O": 1}, "free_energy_above_it_with_no_outer_waters_kJ_per_mol": {"ωB97M-V": -4.4, "PBE0-D3(BJ)": -4.9, "r²SCAN-D4": -7.7, "LC-ωPBE-D3(BJ)": -4.9}}], "B3LYP-D4_atoms_Å": "W 0.000 0.000 0.000; O 1.603 -4.327 -0.644; C 0.911 -3.999 -1.578; O 0.702 -4.773 -2.628; C 0.185 -2.630 -1.657; O 0.409 -1.867 -0.642; O -0.515 -2.386 -2.630; O -0.487 1.950 -0.174; C -0.162 2.661 -1.229; O -0.411 3.840 -1.372; C 0.593 1.816 -2.296; O 0.764 0.596 -1.906; O 0.962 2.306 -3.351; O -1.210 -0.324 1.199; O 1.460 0.183 0.899; O -1.771 -0.233 -1.512; H 0.111 -4.321 -3.266; H -1.540 -0.919 -2.179; H -2.591 -0.538 -1.089", "its_clusters_with_outer_waters": [{"hydrogen_bonds_given_to_the_outer_waters": 2, "hydrogen_bonds_taken_from_them": 8, "ωB97M-V_charge_on_them_e": -0.06, "B3LYP-D4_bonds_to_the_centre_Å": {"carboxyl O of C₂HO₄": [1.994], "carboxyl O of C₂O₄": [2.012, 2.116], "O": [1.732, 1.751], "H₂O": [2.286]}, "ωB97M-V_chemical_potential_less_that_with_no_outer_waters_kJ_per_mol": -3.0}], "the_first_cluster's_B3LYP-D4_atoms_Å": "W 0.000 0.000 0.000; O 0.283 -4.674 -0.041; C 0.097 -4.214 -1.153; O 0.151 -4.935 -2.238; C -0.334 -2.741 -1.347; O 0.009 -1.961 -0.362; O -0.986 -2.423 -2.326; O -0.170 1.942 -0.496; C 0.145 2.387 -1.693; O 0.092 3.546 -2.038; C 0.603 1.234 -2.631; O 0.600 0.098 -2.027; O 0.927 1.425 -3.795; O -1.027 0.084 1.415; O 1.603 0.098 0.651; O -1.955 -0.112 -1.178; H 0.234 -4.410 -3.130; H -1.913 -0.832 -1.841; H -2.734 -0.296 -0.585; O 0.679 -3.891 -4.490; H 1.582 -4.306 -4.498; H 0.871 -2.926 -4.460; O 3.188 -4.881 -3.987; H 3.167 -4.205 -3.270; H 2.924 -5.712 -3.533; O 0.286 -1.536 3.466; H -0.230 -0.986 2.846; H -0.373 -1.921 4.063; O 2.646 -2.896 -2.157; H 2.395 -2.155 -2.741; H 2.957 -2.521 -1.300; O -0.369 2.014 3.451; H -0.592 1.367 2.754; H 0.020 1.475 4.156; O 3.500 1.508 -1.092; H 2.882 1.026 -0.512; H 3.491 1.003 -1.918; O -3.764 -0.422 0.767; H -2.994 -0.300 1.355; H -4.063 -1.331 0.930; O 1.761 -3.439 2.049; H 1.224 -2.773 2.538; H 1.151 -3.816 1.385; O 2.075 -7.053 -2.581; H 2.547 -7.263 -1.761; H 1.352 -6.455 -2.307; O 1.770 -1.318 -4.411; H 2.402 -1.292 -5.145; H 1.460 -0.395 -4.306; O 3.448 -2.053 0.354; H 3.033 -1.174 0.412; H 2.898 -2.592 0.975; O -0.926 -4.673 -6.627; H -0.368 -4.399 -5.864; H -1.691 -5.112 -6.225"}], "notes_on_the_results": {"doubts": ["[WO₂(C₂O₄)(OH)(H₂O)]⁻: In a cluster with outer waters: It has an imaginary wavenumber of 104i cm⁻¹, which was counted as real, so it may not be a minimum."]}, "run_times": ["a search by a learned potential (OrbMol-v2, with a cheap continuum), with single points by B3LYP-D4 in C-PCM water in PySCF (20 atoms): 283 s on 16 vCPUs (Intel Xeon).", "relaxation of the likeliest forms by B3LYP-D4 in C-PCM water, in PySCF, 4 runs (14 to 17 atoms): 92 to 902 s each on 8 vCPUs (AMD EPYC, Intel Xeon).", "a search by a learned potential (OrbMol-v2, with a cheap continuum), with single points and forces by B3LYP-D4 in C-PCM water in PySCF, 3 runs (20 to 25 atoms): 280 to 1,276 s each on 16 vCPUs (AMD EPYC).", "a search by a learned potential (OrbMol-v2, with a cheap continuum and a closed-shell stand-in for the centre), with single points by B3LYP-D4 in C-PCM water in PySCF (20 atoms): 207 s on 16 vCPUs (AMD EPYC).", "a search by a learned potential (OrbMol-v2, with a cheap continuum and a closed-shell stand-in for the centre), with single points and forces by B3LYP-D4 in C-PCM water in PySCF, 3 runs (20 to 25 atoms): 317 to 1,283 s each on 16 vCPUs (AMD EPYC, Intel Xeon).", "a search by a learned potential (OrbMol-v2, with a cheap continuum), with single points by B3LYP-D4 in C-PCM water in PySCF, 2 runs (3 to 8 atoms): 18 to 63 s each on 8 vCPUs (AMD EPYC).", "relaxation of the likeliest forms by B3LYP-D4 in C-PCM water, in PySCF, 2 runs (3 to 8 atoms): 17 to 76 s each on 4 vCPUs (AMD EPYC).", "vibrations by B3LYP-D4 in C-PCM water, in PySCF, 2 runs (3 to 8 atoms): 5 to 92 s each on 4 vCPUs (AMD EPYC).", "def2-TZVPD single points in PySCF, in four functionals in SMD water, and in ωB97M-V also in C-PCM and a vacuum, 13 runs (3 to 17 atoms): 11 to 1,162 s each on 4 vCPUs (AMD EPYC, Intel Xeon).", "vibrations by B3LYP-D4 in C-PCM water, in PySCF, 5 runs (11 to 19 atoms): 195 to 871 s each on 16 vCPUs (AMD EPYC, Intel Xeon).", "a search for forms with more bound waters by a learned potential (OrbMol-v2, with a cheap continuum), with single points by B3LYP-D4 in C-PCM water in PySCF, 2 runs (17 to 22 atoms): 77 to 148 s each on 8 vCPUs (AMD EPYC).", "a search of outer waters by a learned potential (OrbMol-v2, with a cheap continuum), 6 runs (44 to 55 atoms): 692 to 1,274 s each on 32 vCPUs (AMD EPYC, Intel Xeon).", "relaxation with outer waters by B3LYP-D4 in C-PCM water, in PySCF, 7 runs (44 to 52 atoms): 292 to 3,254 s each on 16 vCPUs (AMD EPYC, Intel Xeon).", "a search of outer waters by a learned potential (OrbMol-v2, with a cheap continuum), with a closed-shell stand-in for the centre, 3 runs (50 to 55 atoms): 1,035 to 1,401 s each on 32 vCPUs (AMD EPYC, Intel Xeon).", "vibrations with outer waters by B3LYP-D4 in C-PCM water, in PySCF, 8 runs (44 to 55 atoms): 1,257 to 3,167 s each on 32 vCPUs (AMD EPYC, Intel Xeon).", "def2-TZVPD single points in PySCF, in three functionals in SMD water, 2 runs (50 to 55 atoms): 671 to 1,569 s each on 32 vCPUs (AMD EPYC).", "def2-TZVPD single points in PySCF, in three functionals in SMD water, 3 runs (44 atoms): 649 to 722 s each on 16 vCPUs (AMD EPYC, Intel Xeon).", "relaxation of the likeliest forms by B3LYP-D4 in C-PCM water, in PySCF, 2 runs (22 atoms): 599 to 706 s each on 16 vCPUs (Intel Xeon).", "def2-TZVPD single points in PySCF, in four functionals in SMD water, and in ωB97M-V also in C-PCM and a vacuum, 5 runs (19 atoms): 619 to 825 s each on 8 vCPUs (AMD EPYC).", "relaxation with outer waters by B3LYP-D4 in C-PCM water, in PySCF, 2 runs (55 atoms): 995 to 1,219 s each on 32 vCPUs (AMD EPYC)."]}